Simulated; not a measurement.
{"formula": "BaPdS2", "space_group": "Cmcm", "property": "point defect", "of": {"defect": "interstitial H"}, "method": {"name": "HSE06 supercell at one k-point, with the atoms held where r²SCAN+rVV10 left them after a search in PBEsol, and corrected for its size", "program": "VASP 6.6.1, with our DFT code for the band gap and the permittivities, and pydefect 0.10.1 for the correction", "known_error": "Hydrogen's levels were 0.09 eV from measured ones on average in eight semiconductors."}, "notes": ["This method has missed carriers that trap themselves on low-spin Co in its oxides, so it may miss one on Pd here, and a level near a band edge may in truth be deeper.", "Only its likeliest places were calculated, so a lower one may have been missed. Only the nearest neighbours are listed, so longer bonds may be left out."], "caution": "Some of these results are doubtful; see the notes after them.", "structure": {"cell": {"a": 6.782, "b": 10.663, "c": 5.6}, "sites": [["Ba", "4c", 0, 0.3496, 0.25], ["Pd", "4a", 0, 0, 0], ["S", "8g", 0.2374, 0.0965, 0.25]], "relaxed_in": "r²SCAN+rVV10", "starting_structure": "a calculated one from the Materials Project"}, "values": {"host_band_gap_eV": 1.19, "stable_charges": [1, 0], "further_charges_may_be_stable": true, "transition_levels": [{"charges": "+1/0", "above_valence_band_eV": null, "below_conduction_band_eV": null}]}, "ground_state": {"method": "r²SCAN+rVV10", "program": "our DFT code", "energy_above_hull_meV_per_atom": 15, "magnetic_order": "none"}, "notes_on_the_results": {"notes": ["Charges from +1 to −3 were calculated, in a supercell of 48 atoms whose images lie 10.7 Å apart. There, at one mean-value k-point, away from Γ, VASP relaxed 18 defect structures with PBEsol, and then, with r²SCAN+rVV10, the best at each charge that the defect held. A relaxation stops, often at its first step in the second functional, once it is predicted to gain under 4 meV more in the first or 8 meV in the second, and that gain is counted. One that runs out of steps may have up to 50 meV left. The size correction (after Kumagai and Oba) uses a static permittivity of 10 to 27 by axis, from our DFT code's perturbation theory with r²SCAN. That functional gives this crystal a direct gap of only 0.32 eV, so the permittivity is a rough one, from a coarse k-mesh that avoids the points of high symmetry.", "VASP then ran HSE06 on three of the defect's structures and on the perfect cell, with the atoms held. Those are the states that were stable in r²SCAN or might become so, and the hybrid hasn't tested any other charge. The valence-band top is the perfect cell's highest level, moved by r²SCAN's step from its k-point to the true top, and the gap of 1.2 eV is HSE06's by our DFT code.", "As the Fermi level rises through the gap, the defect's charge goes from +1 to 0. (+1/0) isn't settled: at a charge of 0, not every starting structure settled in the search for a distortion that traps its electron. It isn't known whether the defect can turn negative.", "Counting from the valence-band top, the study from r²SCAN+rVV10's energies, in the same gap, has (+1/0) at 1.00 eV. Not all of that study's levels are settled.", "At a charge of +1, it has 1 S at 1.39 Å.", "These further numbers aren't settled. By HSE06's own states, at +1, 0 and −1, (+1/0) lies 0.33 eV inside the conduction band.", "The remaining notes are on the crystal's structure and ground state.", "In r²SCAN+rVV10, a gap as narrow as this crystal's is often half the real one, or less."]}, "run_times": {"this_property": ["Our DFT code, r²SCAN single point, 2 runs (8 atoms): 9 s (48 k-points) and 11 s (192 k-points) on 4 vCPUs (AMD EPYC).", "Our DFT code, r²SCAN single point with band energies, 3 runs (8 atoms): from 6 s (105 k-points, bands at 4 k-points) to 20 s (120 k-points, bands at 108 k-points) on 4 vCPUs (AMD EPYC), summing to 37 s.", "Our DFT code, HSE06 single point with band energies (8 atoms, 105 k-points, bands at 1 k-point): 78 s on 16 vCPUs (AMD EPYC).", "Our DFT code, r²SCAN DFPT permittivity and Born charges with their ground state (8 atoms, 48 k-points): 3.3 min on 4 vCPUs (AMD EPYC).", "Our DFT code, r²SCAN DFPT Γ-point phonons with their ground state (8 atoms, 48 k-points): 5.0 min on 16 vCPUs (AMD EPYC).", "pydefect, finite-size charge corrections, 22 runs: 2 to 4 s each on 4 vCPUs, summing to 51 s.", "Its runs, timed or not, include those on the perfect crystal, and the semilocal search for the defect's structures."]}}